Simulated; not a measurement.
{"series": "Fluorite oxides with 2 Nd on cation sites and 1 anion vacancy, in a cell of 32 formula units, as a (001) film at +2% strain", "what_changes": "the host", "about": "These values are gathered from the members' own records, and the series may have further members that aren't given here. A pair of members is compared in the methods that have both. The methods disagree on it if two put it in opposite orders, each by more than any stated margin, and it's otherwise too close to tell if one is within that margin. Signs are counted likewise. A percentage is null where the mean size is within the margin. Agreement between methods doesn't show that they're right.", "quantities": [{"quantity": "the monoclinic (P2₁/c) phase's energy over that of the polar phase in the film's named orientation, in meV per formula unit", "methods_and_checks": ["DFT, from structures that the learned potential PET-MAD proposed. Each semilocal functional has its own relaxations, and any other method is a single point on those of r²SCAN+rVV10. A film is a bulk cell, strained from its own composition's stress-free polar phase. This phase takes its lowest orientation on that plane in r²SCAN+rVV10, while the polar one that it's set against isn't turned. The other methods mostly keep that orientation, which needn't be their lowest. The nearest checks against measurements follow, for r²SCAN+rVV10. The tetragonal phase's energy over the monoclinic's at 0 K, against the heats of that change in hot HfO2 and ZrO2: 28% too high on 2 values (mark 30%); the change is 98% off. This missed our marks. Whether the dopants with which one lab found a high remanent polarisation (Y, La, Sr, Ba, Nd, Sm and Er) favour polar over monoclinic HfO2, at 6.25%, more than those with a low one (Al, Ga, In, Mg, Co and Ni): 42 of 42 pairs go the right way. This met our marks. The order within either group wasn't tested. Which way HfO2's phases move with more Y, Sr, Ba, Mg or Ce, against experiment: 5 of 6 go the right way. This met our marks. The wrong one is Mg's."], "members": [{"member": "HfO2", "r²SCAN+rVV10": -48.1, "r²SCAN": -65.3, "PBEsol": -65.3, "LDA": -54.5, "HSE06": -66.5}, {"member": "ZrO2", "r²SCAN+rVV10": -39.7, "r²SCAN": -55.7, "PBEsol": -58.3, "LDA": -46.6, "HSE06": -73.1}], "agreement": {"margin": 2.0, "all methods": {"on_each_member's_sign": {"agree": 2, "disagree": 0}, "on_each_pair's_order": {"agree": 0, "disagree": 1}}, "r²SCAN against r²SCAN+rVV10": {"on_each_member's_sign": {"agree": 2, "disagree": 0}, "on_each_pair's_order": {"agree": 1, "disagree": 0}, "mean_difference": -16.6, "mean_absolute_difference_as_percent_of_the_mean_size": 37.8, "mean_absolute_difference_in_changes_between_members_as_percent_of_their_mean_size": 14.3}, "PBEsol against r²SCAN+rVV10": {"on_each_member's_sign": {"agree": 2, "disagree": 0}, "on_each_pair's_order": {"agree": 1, "disagree": 0}, "mean_difference": -17.9, "mean_absolute_difference_as_percent_of_the_mean_size": 40.8, "mean_absolute_difference_in_changes_between_members_as_percent_of_their_mean_size": 16.7}, "LDA against r²SCAN+rVV10": {"on_each_member's_sign": {"agree": 2, "disagree": 0}, "on_each_pair's_order": {"agree": 1, "disagree": 0}, "mean_difference": -6.65, "mean_absolute_difference_as_percent_of_the_mean_size": 15.1, "mean_absolute_difference_in_changes_between_members_as_percent_of_their_mean_size": 6.0}, "HSE06 against r²SCAN+rVV10": {"on_each_member's_sign": {"agree": 2, "disagree": 0}, "on_each_pair's_order": {"agree": 0, "disagree": 1}, "mean_difference": -25.9, "mean_absolute_difference_as_percent_of_the_mean_size": 59.0, "mean_absolute_difference_in_changes_between_members_as_percent_of_their_mean_size": 178.6}}}, {"quantity": "the best-oriented polar phase's energy over that of the polar phase in the film's named orientation, in meV per formula unit", "methods_and_checks": ["DFT, from structures that the learned potential PET-MAD proposed. Each semilocal functional has its own relaxations, and any other method is a single point on those of r²SCAN+rVV10. A film is a bulk cell, strained from its own composition's stress-free polar phase. This phase takes its lowest orientation on that plane in r²SCAN+rVV10, while the polar one that it's set against isn't turned. The other methods mostly keep that orientation, which needn't be their lowest. The nearest checks against measurements follow, for r²SCAN+rVV10. The tetragonal phase's energy over the monoclinic's at 0 K, against the heats of that change in hot HfO2 and ZrO2: 28% too high on 2 values (mark 30%); the change is 98% off. This missed our marks. Whether the dopants with which one lab found a high remanent polarisation (Y, La, Sr, Ba, Nd, Sm and Er) favour polar over monoclinic HfO2, at 6.25%, more than those with a low one (Al, Ga, In, Mg, Co and Ni): 42 of 42 pairs go the right way. This met our marks. The order within either group wasn't tested. Which way HfO2's phases move with more Y, Sr, Ba, Mg or Ce, against experiment: 5 of 6 go the right way. This met our marks. The wrong one is Mg's."], "members": [{"member": "HfO2", "r²SCAN+rVV10": -15.5, "r²SCAN": -15.4, "PBEsol": -14.3, "LDA": -14.3, "HSE06": -11.7}, {"member": "ZrO2", "r²SCAN+rVV10": -13.7, "r²SCAN": -13.6, "PBEsol": -12.8, "LDA": -12.7, "HSE06": -14.2}], "agreement": {"margin": 2.0, "all methods": {"on_each_member's_sign": {"agree": 2, "disagree": 0}, "on_each_pair's_order": {"agree": 0, "disagree": 0, "too_close_to_tell": 1}}, "r²SCAN against r²SCAN+rVV10": {"on_each_member's_sign": {"agree": 2, "disagree": 0}, "on_each_pair's_order": {"agree": 0, "disagree": 0, "too_close_to_tell": 1}, "mean_difference": 0.1, "mean_absolute_difference_as_percent_of_the_mean_size": 0.7, "mean_absolute_difference_in_changes_between_members_as_percent_of_their_mean_size": null}, "PBEsol against r²SCAN+rVV10": {"on_each_member's_sign": {"agree": 2, "disagree": 0}, "on_each_pair's_order": {"agree": 0, "disagree": 0, "too_close_to_tell": 1}, "mean_difference": 1.05, "mean_absolute_difference_as_percent_of_the_mean_size": 7.2, "mean_absolute_difference_in_changes_between_members_as_percent_of_their_mean_size": null}, "LDA against r²SCAN+rVV10": {"on_each_member's_sign": {"agree": 2, "disagree": 0}, "on_each_pair's_order": {"agree": 0, "disagree": 0, "too_close_to_tell": 1}, "mean_difference": 1.1, "mean_absolute_difference_as_percent_of_the_mean_size": 7.5, "mean_absolute_difference_in_changes_between_members_as_percent_of_their_mean_size": null}, "HSE06 against r²SCAN+rVV10": {"on_each_member's_sign": {"agree": 2, "disagree": 0}, "on_each_pair's_order": {"agree": 0, "disagree": 0, "too_close_to_tell": 1}, "mean_difference": 1.65, "mean_absolute_difference_as_percent_of_the_mean_size": 14.7, "mean_absolute_difference_in_changes_between_members_as_percent_of_their_mean_size": null}}}, {"quantity": "the polar phase's gap, in eV", "methods_and_checks": ["DFT, from structures that the learned potential PET-MAD proposed. Each semilocal functional has its own relaxations, and any other method is a single point on those of r²SCAN+rVV10. A film is a bulk cell, strained from its own composition's stress-free polar phase. The gap counts a defect's level. The nearest checks against measurements follow. The HSE06 gap, against a film of Hf0.5Zr0.5O2: 6% too high on 1 value (mark 10%). This met our marks."], "members": [{"member": "HfO2", "r²SCAN+rVV10": 3.84, "r²SCAN": 3.92, "PBEsol": 3.42, "LDA": 3.36, "HSE06": 4.92}, {"member": "ZrO2", "r²SCAN+rVV10": 3.71, "r²SCAN": 3.78, "PBEsol": 3.31, "LDA": 3.27, "HSE06": 4.79}], "agreement": {"margin": 0.03, "all methods": {"on_each_member's_sign": {"agree": 2, "disagree": 0}, "on_each_pair's_order": {"agree": 1, "disagree": 0}}, "r²SCAN against r²SCAN+rVV10": {"on_each_member's_sign": {"agree": 2, "disagree": 0}, "on_each_pair's_order": {"agree": 1, "disagree": 0}, "mean_difference": 0.075, "mean_absolute_difference_as_percent_of_the_mean_size": 2.0, "mean_absolute_difference_in_changes_between_members_as_percent_of_their_mean_size": 7.7}, "PBEsol against r²SCAN+rVV10": {"on_each_member's_sign": {"agree": 2, "disagree": 0}, "on_each_pair's_order": {"agree": 1, "disagree": 0}, "mean_difference": -0.41, "mean_absolute_difference_as_percent_of_the_mean_size": 10.9, "mean_absolute_difference_in_changes_between_members_as_percent_of_their_mean_size": 15.4}, "LDA against r²SCAN+rVV10": {"on_each_member's_sign": {"agree": 2, "disagree": 0}, "on_each_pair's_order": {"agree": 1, "disagree": 0}, "mean_difference": -0.46, "mean_absolute_difference_as_percent_of_the_mean_size": 12.2, "mean_absolute_difference_in_changes_between_members_as_percent_of_their_mean_size": 30.8}, "HSE06 against r²SCAN+rVV10": {"on_each_member's_sign": {"agree": 2, "disagree": 0}, "on_each_pair's_order": {"agree": 1, "disagree": 0}, "mean_difference": 1.08, "mean_absolute_difference_as_percent_of_the_mean_size": 28.6, "mean_absolute_difference_in_changes_between_members_as_percent_of_their_mean_size": 0.0}}}, {"quantity": "the barrier to uniform reversal by the tetragonal structure, in meV per formula unit", "methods_and_checks": ["DFT, from structures that the learned potential PET-MAD proposed. Each semilocal functional has its own relaxations, and any other method is a single point on those of r²SCAN+rVV10. A film is a bulk cell, strained from its own composition's stress-free polar phase. A barrier is its top over the starting state, so it leaves out the larger climb from any lower structure on the way. Barriers have no measured values. The nearest checks against measurements follow, for r²SCAN+rVV10. The steepest slope of a uniform reversal's energy against its polarisation, on the route where it's least, against the coercive fields along c of (111) HfO2 films with Ce, Y or Zr: 7.7 times as large on 5 values (mark 50%). This missed our marks. Films switch by nuclei and moving walls."], "members": [{"member": "HfO2", "r²SCAN+rVV10": 58.3, "r²SCAN": 46.9, "PBEsol": 49.8, "LDA": 61.2, "HSE06": 48.6}, {"member": "ZrO2", "note": "Its own record lists a doubt. In r²SCAN the band by the tetragonal structure settled on another way than in r²SCAN+rVV10, so its top (30.3 meV per formula unit) isn't counted as this route's barrier. In PBEsol the band by the tetragonal structure settled on another way than in r²SCAN+rVV10, so its top (31.6 meV per formula unit) isn't counted as this route's barrier. In r²SCAN+rVV10 the band by the tetragonal structure turns sharply at its highest image, which thus wasn't climbing when the band ended. So that barrier is only that image's height, and may be no saddle's.", "r²SCAN+rVV10": 36.0, "LDA": 39.4, "HSE06": 30.4}], "agreement": {"margin": 2.0, "all methods": {"on_each_member's_sign": {"agree": 2, "disagree": 0}, "on_each_pair's_order": {"agree": 1, "disagree": 0}}, "LDA against r²SCAN+rVV10": {"on_each_member's_sign": {"agree": 2, "disagree": 0}, "on_each_pair's_order": {"agree": 1, "disagree": 0}, "mean_difference": 3.15, "mean_absolute_difference_as_percent_of_the_mean_size": 6.7, "mean_absolute_difference_in_changes_between_members_as_percent_of_their_mean_size": 2.2}, "HSE06 against r²SCAN+rVV10": {"on_each_member's_sign": {"agree": 2, "disagree": 0}, "on_each_pair's_order": {"agree": 1, "disagree": 0}, "mean_difference": -7.65, "mean_absolute_difference_as_percent_of_the_mean_size": 16.2, "mean_absolute_difference_in_changes_between_members_as_percent_of_their_mean_size": 18.4}}}, {"quantity": "the barrier to uniform reversal across the cation planes, in meV per formula unit", "methods_and_checks": ["DFT, from structures that the learned potential PET-MAD proposed. Each semilocal functional has its own relaxations, and any other method is a single point on those of r²SCAN+rVV10. A film is a bulk cell, strained from its own composition's stress-free polar phase. A barrier is its top over the starting state, so it leaves out the larger climb from any lower structure on the way. Barriers have no measured values. The nearest checks against measurements follow, for r²SCAN+rVV10. The steepest slope of a uniform reversal's energy against its polarisation, on the route where it's least, against the coercive fields along c of (111) HfO2 films with Ce, Y or Zr: 7.7 times as large on 5 values (mark 50%). This missed our marks. Films switch by nuclei and moving walls."], "members": [{"member": "HfO2", "r²SCAN+rVV10": 161.8, "r²SCAN": 179.7, "PBEsol": 161.4, "LDA": 151.3, "HSE06": 194.4}, {"member": "ZrO2", "r²SCAN+rVV10": 135.1, "r²SCAN": 152.8, "PBEsol": 136.8, "LDA": 125.8, "HSE06": 173.4}], "agreement": {"margin": 2.0, "all methods": {"on_each_member's_sign": {"agree": 2, "disagree": 0}, "on_each_pair's_order": {"agree": 1, "disagree": 0}}, "r²SCAN against r²SCAN+rVV10": {"on_each_member's_sign": {"agree": 2, "disagree": 0}, "on_each_pair's_order": {"agree": 1, "disagree": 0}, "mean_difference": 17.8, "mean_absolute_difference_as_percent_of_the_mean_size": 12.0, "mean_absolute_difference_in_changes_between_members_as_percent_of_their_mean_size": 0.7}, "PBEsol against r²SCAN+rVV10": {"on_each_member's_sign": {"agree": 2, "disagree": 0}, "on_each_pair's_order": {"agree": 1, "disagree": 0}, "mean_difference": 0.65, "mean_absolute_difference_as_percent_of_the_mean_size": 0.7, "mean_absolute_difference_in_changes_between_members_as_percent_of_their_mean_size": 7.9}, "LDA against r²SCAN+rVV10": {"on_each_member's_sign": {"agree": 2, "disagree": 0}, "on_each_pair's_order": {"agree": 1, "disagree": 0}, "mean_difference": -9.9, "mean_absolute_difference_as_percent_of_the_mean_size": 6.7, "mean_absolute_difference_in_changes_between_members_as_percent_of_their_mean_size": 4.5}, "HSE06 against r²SCAN+rVV10": {"on_each_member's_sign": {"agree": 2, "disagree": 0}, "on_each_pair's_order": {"agree": 1, "disagree": 0}, "mean_difference": 35.5, "mean_absolute_difference_as_percent_of_the_mean_size": 23.9, "mean_absolute_difference_in_changes_between_members_as_percent_of_their_mean_size": 21.3}}}, {"quantity": "the polarisation that reverses by the tetragonal structure, in μC/cm²", "methods_and_checks": ["DFT, from structures that the learned potential PET-MAD proposed. Each semilocal functional has its own relaxations, and any other method is a single point on those of r²SCAN+rVV10. A film is a bulk cell, strained from its own composition's stress-free polar phase. The nearest checks against measurements follow, for r²SCAN+rVV10. The polarisation by the tetragonal route, against spontaneous ones inferred from Y-doped HfO2 films: 12% off on 3 values (mark 20%). This met our marks. That polarisation, against √3 times the remanent one of (111) HfO2 films with Ce, Y or Zr: 2.1 times as large on 5 values (mark 20%); the changes are 46% off; 2 of 2 go the right way. This missed our marks. A remanent value counts only the part of a film that is polar and switches."], "members": [{"member": "HfO2", "r²SCAN+rVV10": 41.4, "r²SCAN": 38.2, "PBEsol": 41.8, "LDA": 45.5}, {"member": "ZrO2", "r²SCAN+rVV10": 39.2, "r²SCAN": 35.8, "PBEsol": 40.6, "LDA": 44.1}], "agreement": {"margin": 0.3, "all methods": {"on_each_member's_sign": {"agree": 2, "disagree": 0}, "on_each_pair's_order": {"agree": 1, "disagree": 0}}, "r²SCAN against r²SCAN+rVV10": {"on_each_member's_sign": {"agree": 2, "disagree": 0}, "on_each_pair's_order": {"agree": 1, "disagree": 0}, "mean_difference": -3.3, "mean_absolute_difference_as_percent_of_the_mean_size": 8.2, "mean_absolute_difference_in_changes_between_members_as_percent_of_their_mean_size": 9.1}, "PBEsol against r²SCAN+rVV10": {"on_each_member's_sign": {"agree": 2, "disagree": 0}, "on_each_pair's_order": {"agree": 1, "disagree": 0}, "mean_difference": 0.9, "mean_absolute_difference_as_percent_of_the_mean_size": 2.2, "mean_absolute_difference_in_changes_between_members_as_percent_of_their_mean_size": 45.5}, "LDA against r²SCAN+rVV10": {"on_each_member's_sign": {"agree": 2, "disagree": 0}, "on_each_pair's_order": {"agree": 1, "disagree": 0}, "mean_difference": 4.5, "mean_absolute_difference_as_percent_of_the_mean_size": 11.2, "mean_absolute_difference_in_changes_between_members_as_percent_of_their_mean_size": 36.4}}}, {"quantity": "the polarisation that reverses across the cation planes, in μC/cm²", "methods_and_checks": ["DFT, from structures that the learned potential PET-MAD proposed. Each semilocal functional has its own relaxations, and any other method is a single point on those of r²SCAN+rVV10. A film is a bulk cell, strained from its own composition's stress-free polar phase. The nearest checks against measurements follow, for r²SCAN+rVV10. The polarisation by the tetragonal route, against spontaneous ones inferred from Y-doped HfO2 films: 12% off on 3 values (mark 20%). This met our marks. That polarisation, against √3 times the remanent one of (111) HfO2 films with Ce, Y or Zr: 2.1 times as large on 5 values (mark 20%); the changes are 46% off; 2 of 2 go the right way. This missed our marks. A remanent value counts only the part of a film that is polar and switches."], "members": [{"member": "HfO2", "r²SCAN+rVV10": 69.4, "r²SCAN": 72.2, "PBEsol": 69.4, "LDA": 67.5}, {"member": "ZrO2", "r²SCAN+rVV10": 69.1, "r²SCAN": 71.8, "PBEsol": 68.9, "LDA": 67.0}], "agreement": {"margin": 0.3, "all methods": {"on_each_member's_sign": {"agree": 2, "disagree": 0}, "on_each_pair's_order": {"agree": 0, "disagree": 0, "too_close_to_tell": 1}}, "r²SCAN against r²SCAN+rVV10": {"on_each_member's_sign": {"agree": 2, "disagree": 0}, "on_each_pair's_order": {"agree": 0, "disagree": 0, "too_close_to_tell": 1}, "mean_difference": 2.75, "mean_absolute_difference_as_percent_of_the_mean_size": 4.0, "mean_absolute_difference_in_changes_between_members_as_percent_of_their_mean_size": 33.3}, "PBEsol against r²SCAN+rVV10": {"on_each_member's_sign": {"agree": 2, "disagree": 0}, "on_each_pair's_order": {"agree": 0, "disagree": 0, "too_close_to_tell": 1}, "mean_difference": -0.1, "mean_absolute_difference_as_percent_of_the_mean_size": 0.1, "mean_absolute_difference_in_changes_between_members_as_percent_of_their_mean_size": 66.7}, "LDA against r²SCAN+rVV10": {"on_each_member's_sign": {"agree": 2, "disagree": 0}, "on_each_pair's_order": {"agree": 0, "disagree": 0, "too_close_to_tell": 1}, "mean_difference": -2.0, "mean_absolute_difference_as_percent_of_the_mean_size": 2.9, "mean_absolute_difference_in_changes_between_members_as_percent_of_their_mean_size": 66.7}}}]}